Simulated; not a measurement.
{"formula": "Ag2SiSe3", "space_group": "Cc", "property": "electronic permittivity and Born charges", "method": {"name": "HSE06 perturbation theory, with the ions held, on the structure from r²SCAN+rVV10", "program": "dft", "known_error": "In our tests of HSE06 on 19 crystals without moments, the electronic permittivity was typically 2% from the measured one, and at worst 35% too low."}, "notes": ["The indices and the reflectance, at normal incidence, hold well below the gap and above the vibrations, and the polarisability is by Clausius and Mossotti's relation. A single permittivity is a mean over directions, and the single index and the reflectance follow from the mean electronic permittivity. The principal indices are listed lowest first, and the birefringence is their spread.", "Tensors have x along a and y in the plane of a and b, and a Born tensor is that of the atom at its site's listed position, with a row for each direction of the field. An element's sites are numbered in the structure's order.", "The structure's stability wasn't tested in HSE06.", "The remaining notes are on the crystal's structure and ground state.", "r²SCAN+rVV10 puts Cu's and Ag's filled d levels too high, so such a compound's gap is typically 0.6 to 1.1 eV too narrow, and can close."], "caution": "Some of these results are doubtful; see the notes after them.", "structure": {"cell": {"a": 6.525, "b": 12.855, "c": 6.593, "beta": 91.05}, "sites": [["Ag", "4a", 0.1171, 0.1327, 0.1661], ["Ag", "4a", 0, 0.2659, 0.5], ["Si", "4a", 0.5052, 0.0734, 0.5328], ["Se", "4a", 0.1658, 0.439, 0.3517], ["Se", "4a", 0.1146, 0.2755, 0.8966], ["Se", "4a", 0.1638, 0.0666, 0.5377]], "relaxed_in": "r²SCAN+rVV10", "starting_structure": "a calculated one from the Open Quantum Materials Database"}, "values": {"electronic_permittivity": 7.14, "refractive_index": 2.67, "principal_refractive_indices": [2.514, 2.731, 2.766], "birefringence": 0.252, "reflectance_below_the_gap": 0.207, "electronic_polarisability_Å3_per_formula_unit": 22.2, "electronic_permittivity_tensor": [[6.35, 0, 0.17], [0, 7.65, 0], [0.17, 0, 7.43]], "born_charges_e": [{"site": "Ag1", "mean": 1.02, "tensor": [[0.64, -0.13, 0.05], [-0.03, 1.29, -0.03], [0, 0.03, 1.14]]}, {"site": "Ag2", "mean": 1.21, "tensor": [[1.18, -0.09, 0.25], [0.05, 1.28, -0.03], [0.11, -0.04, 1.18]]}, {"site": "Si", "mean": 2.62, "tensor": [[2.59, 0.57, -0.32], [-0.4, 2.62, -0.16], [0.23, 0.51, 2.64]]}, {"site": "Se1", "mean": -1.68, "tensor": [[-0.97, 0.06, 0.01], [0.23, -1.73, -0.51], [-0.09, -0.37, -2.35]]}, {"site": "Se2", "mean": -1.63, "tensor": [[-1.51, 0.51, 0.05], [0.25, -1.85, -0.13], [-0.13, 0.17, -1.53]]}, {"site": "Se3", "mean": -1.54, "tensor": [[-1.93, 0.03, -0.03], [0.22, -1.61, -0.04], [-0.12, -0.01, -1.09]]}]}, "ground_state": {"method": "r²SCAN+rVV10", "program": "dft", "energy_above_hull_meV_per_atom": 10, "magnetic_order": "none"}, "notes_on_the_results": {"notes": ["Where the gap without exact exchange is narrow or closed, as it is here, HSE06's electronic permittivity can be far off.", "The remaining notes are on the crystal's structure and ground state.", "The crystal's relaxation moved far from the starting structure."]}, "run_times": {"this_property": ["HSE06 single point (12 atoms, 3×3×3 k-mesh): 27 s on 16 vCPUs (AMD EPYC).", "HSE06 DFPT permittivity and Born charges with their ground state (12 atoms, 3×3×3 k-mesh, further k-points of its own for the field's response): 5.2 min on 32 vCPUs (AMD EPYC).", "Together these used 2.9 vCPU-hours."]}}